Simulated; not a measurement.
{"formula": "Fe5Si3", "space_group": "P6_3/mcm", "property": "a calculation that gave no result", "of": {"calculation": "the Boltzmann equation for a magnet"}, "method": {"name": "An attempt at harmonic phonons and their coupling to each spin's electrons by linear response in PBEsol, without spin–orbit coupling, and then at the Boltzmann equation", "program": "dft"}, "notes": ["The remaining notes are on the crystal's structure and ground state.", "r²SCAN puts the magnetic metals Cr, Fe and Co too low in energy beside many of their compounds, so one that has been made can seem unstable, most of all where that element is among its competing phases.", "r²SCAN can give a metal moments that are too large, or that the real one lacks, and can choose the wrong order."], "caution": "The crystal's structure or ground state is in some doubt; see the notes after the results.", "structure": {"cell": {"a": 6.72, "c": 4.671}, "sites": [["Fe", "4d", "1/3", "2/3", 0], ["Fe", "6g", 0.2343, 0, 0.25], ["Si", "6g", 0.6011, 0, 0.25]], "relaxed_in": "r²SCAN", "starting_structure": "a measured one from the Crystallography Open Database"}, "ground_state": {"method": "r²SCAN", "program": "dft", "energy_above_hull_meV_per_atom": 6, "magnetic_order": "antiferromagnetic"}, "notes_on_the_results": {"notes": ["It was stopped before it finished.", "The remaining notes are on the crystal's structure and ground state.", "In its magnetic order, a distortion strains the crystal by up to 1.2% and shifts atoms by up to 0.09 Å, which is averaged out in the structure that is given."]}, "run_times": {"this_calculation": ["PBEsol single point (32 atoms, 30 k-points, spin-polarised): 38 s on 4 vCPUs (AMD EPYC).", "PBEsol single point (32 atoms, 288 k-points, spin-polarised): 29 s on 16 vCPUs (AMD EPYC).", "PBEsol relaxation (32 atoms, 120 k-points, spin-polarised, 6 steps): 37 s on 16 vCPUs (AMD EPYC).", "PBEsol DFPT electron–phonon coupling with its ground state and Boltzmann resistivity, unfinished (32 atoms, 108 k-points, 4-point q-mesh, spin-polarised): 20 h on 60 vCPUs (Intel Xeon).", "Together these used 1200 vCPU-hours."]}}